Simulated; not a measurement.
{"title": "Co-reactant's ligand exchange, on α-cristobalite SiO₂(101) with 4.9 single silanols per nm²: first Ge₂H₆ binds at O–H and loses GeH₃ as GeH₄; and in this step NH₃ replaces the grafted group's H with NH₂, releasing H₂", "sort": "co-reactant's ligand exchange", "process": "Steps of this sort occur in a co-reactant's half-cycle of atomic layer deposition. These molecules and this surface are one of many combinations that were calculated for comparison, and need not be a working process.", "equation": "O–GeH₃* + NH₃ → O–GeH₂(NH₂)* + H₂", "notation": "A star marks what is bound to the surface. The atoms before a grafted atom count the surface's hydrogens that its ligands have taken, and it may be bonded to more. GeH₃ is germyl.", "surface": "α-cristobalite SiO₂(101) with 4.9 single silanols per nm², carrying the product of O–H* + Ge₂H₆ → O–GeH₃* + GeH₄. Its Ge atom is bonded to one O of the face's own", "molecules": ["Ge₂H₆, digermane", "NH₃, ammonia", "H₂, hydrogen"], "series": [{"series": "on α-cristobalite SiO₂(101) with 4.9 single silanols per nm²: first Ge₂H₆ binds at O–H and loses GeH₃ as GeH₄; and in this step HY replaces the grafted group's H with Y, releasing H₂", "what_changes": "the molecule HY", "here": "NH₃"}], "method": {"slab": "The slab was cut from the bulk crystal, with two sheets of tetrahedra. Its lowest layers are held at the bulk's places, and their cut bonds are capped with H. Its top was annealed with the learned potential PET-MAD-S 1.6, and r²SCAN+rVV10 then chose among several forms. The cell has r²SCAN+rVV10's own lattice constants. For this record DFT relaxed all but the 40 held atoms of the slab's 115 (GeSi₃₂H₁₈O₆₄), in a periodic cell of 12.86 by 12.86 Å at 99° (1.63 nm²) that is 25 Å high. Any DFT that went into making the slab beforehand, as for its lattice constants, was done in our DFT code, another plane-wave PAW code.", "dft": "Plane-wave PAW DFT in VASP 6.6.1, with a cutoff of 500 eV, the Γ point alone, Gaussian smearing of 0.01 eV and a dipole correction. Each gas is one molecule in a box, at the same cutoff. The PAW datasets are VASP's Ge_d, H_GW, N_GW_new, O_GW_new and Si, whose projectors are applied in real space on slabs. Structures were converged on r²SCAN+rVV10's own forces, to 0.03 eV/Å unless a doubt says otherwise, by our optimiser, in which a learned potential only chooses the next point. Each energy is then a single point from a fresh start, with its total moment held at a whole number. Where a closed shell on a slab had orbitals that polarise easily, or a narrow gap, a start with opposed moments was tried too, and a triplet if that won, if the gap was narrow or, in r²SCAN+rVV10, if one atom had filled and empty levels close together. A molecule with a small gap was tried at other total moments. Other methods began from r²SCAN+rVV10's moments, and on a slab kept an open shell's total. The lowest state is given, and that search can miss a lower one. The values in HSE06-D3(BJ), rev-vdW-DF2 and RPBE are such single points on r²SCAN+rVV10's structures, and not those methods' own minima or saddles. RPBE has no dispersion term, so can put a state that dispersion binds, as it does a large adsorbed molecule, far too high. The values on a finer k-mesh are single points on the same structures. Short launches in RPBE start each run, seed its spins, and print the charges of r²SCAN+rVV10's orbitals, which they then hold still. Their energies and forces, of which VASP can warn, aren't used.", "search": "Paths were searched with the potential PET-MAD (PET-MAD-S 1.6, learned from r²SCAN without spin), with D3(BJ) added. From 7 choices of reacting atoms it relaxed 202 poses with the bonds half made, tried to climb from 32 of them to saddles, and drove the bonds from 20 other starts, and found 50 paths, repeats included. The choices were of these sorts: at the grafted Ge, with the molecule's hydrogen going straight to the H; at the grafted Ge, with the molecule's proton passed on by an OH bonded to one Si. A second learned potential made 173 further searches for saddles and relaxed 200 poses of the adsorbed gas. The path that is given began as the second potential's proposal. 8 of the lowest paths were then tried in DFT. The record gives one that runs downhill from the gas if there is one, and otherwise the lowest, preferring those without side reactions. Each saddle has a negative curvature in DFT, and was followed down on both sides. A lower path, or another reaction altogether, may exist. Any barrier between the gas and the path's start wasn't searched for in DFT.", "clusters": "A value “on a cluster” is the slab's in HSE06-D3(BJ), plus the named method's less HSE06-D3(BJ)'s on H11GeNO2Si, which is cut from each structure around the reacting atoms, with H on its 4 cut bonds. A gas is its own cluster. Those runs are PySCF's, all-electron and scalar-relativistic (X2C), with density fitting and no counterpoise correction. The functionals are in x2c-TZVPPall with added diffuse functions, and the VV10 and rVV10 terms are evaluated on densities that were converged without them. CCSD(T) is on restricted Hartree–Fock orbitals in x2c-TZVPPall, with a frozen core, and without the empty natural orbitals that MP2 and HSE06 hardly fill. MP2 adds those orbitals and the step to x2c-QZVPPall with diffuse functions, without extrapolating. Whatever the cluster leaves out, such as most of a molecule's binding by dispersion, stays the hybrid's. As a test of the cut, the change from r²SCAN+rVV10 to HSE06-D3(BJ) in the barrier differs by 0.00 eV between cluster and slab, or 0% of that value. In six other cases, ωB97M-V's values on a cluster lay a mean 0.07 eV (6%) from its values on the whole slab in our DFT code, mostly binding more, and 0.19 eV (25%) for one adsorption.", "zero_point_terms": "They are harmonic, from the vibrations of 12 atoms at and around the reacting bonds, with all the others held. Each is for r²SCAN+rVV10's own states, and needn't suit a method whose value is between others. DFT's are from central differences of 0.03 Å, which soften the turning of an X–H, so that a free H₂'s or HF's reads up to about 200i cm⁻¹. "}, "known_errors": ["This sort of step missed our check against measurements. Against 4 measured apparent activation energies, of silanes with silica's OH and of water with Al–CH₃, with zero-point terms added, r²SCAN+rVV10 was off by 0.27 eV on average (31% of their mean size), and too low in 2. On the same structures the error was 0.26 eV (30%) in HSE06-D3(BJ), 0.28 eV (33%) in rev-vdW-DF2, 0.48 eV (56%) in RPBE. Of 5 differences over 0.3 eV between those cases, r²SCAN+rVV10 had the right sign in 3, and was off by 0.45 eV (55%) on average. One reference was measured in supercritical CO₂, and one is our slope through two measured rates. No barrier of a metal precursor, or on a nitride, was checked. As a rough test of energies, one molecule's ligand exchanges in r²SCAN+rVV10 released this share of a whole cycle's measured heat, which includes the film's condensation: 72% for Al₂O₃. These checks, and any counts of repeated searches, are from calculations in our DFT code, another code. On our DFT code's structures for 81 cases, VASP's barriers and energies differed from that code's by a mean 0.016 eV in r²SCAN+rVV10 (1.4% of their mean size), by 0.009 eV or less in HSE06-D3(BJ) and RPBE (under 1%), and by 0.031 eV in rev-vdW-DF2 (3%). In the 38 quickest of 64 cases that were repeated whole, r²SCAN+rVV10's values differed by a median 0.013 eV (1%). But three of those searches ended with another path or site, and had values up to fourfold, or 1.5 eV, apart.", "In 97 random steps of this kind, searched with one potential, a second search with twice the tries found a path more than 0.1 eV lower, or one with no barrier, in 16, where barriers averaged 0.9 eV. Three slower ones hadn't ended, and neither search can find a mechanism that wasn't among its routes.", "In our DFT code, a finer k-mesh moved barriers and reaction energies by under 0.01 eV on average (under 1%), and by 0.17 eV at most.", "Energies are electronic ones, extrapolated to no smearing, with no zero-point, thermal or entropy terms and no spin–orbit coupling. They hold for this slab and coverage, and the slab's size wasn't varied for this case."], "reacting_bonds": {"site_and_mechanism": "at the grafted Ge, with the molecule's proton passed on by an OH bonded to one Si", "bonds_to_form": ["Ge112–N116", "H117–O106", "H109–H114"], "bonds_to_break": ["N116–H117", "O106–H109", "Ge112–H114"]}, "outcome": "One saddle was found on the path.", "values": [{"quantity": "barrier", "definition": "The energy of the saddle less that of the path's start.", "eV": {"r²SCAN+rVV10": 1.67, "CCSD(T) on a cluster": 1.98, "HSE06-D3(BJ)": 1.79, "rev-vdW-DF2": 1.7, "RPBE": 2.02, "ωB97M-V on a cluster": 1.88, "r²SCAN+rVV10 on a finer k-mesh": 1.67}, "agreement": "The slab's 3 methods with dispersion span 0.12 eV, or 7% of r²SCAN+rVV10's value.", "zero_point_term_to_add_eV": {"r²SCAN+rVV10": -0.03}}, {"quantity": "saddle's energy from the gas", "definition": "The energy of the saddle less that of the reactants apart. It's negative where the saddle lies below the gas's level.", "eV": {"r²SCAN+rVV10": 0.94, "CCSD(T) on a cluster": 1.35, "HSE06-D3(BJ)": 1.08, "rev-vdW-DF2": 1.0, "RPBE": 1.68, "ωB97M-V on a cluster": 1.23, "r²SCAN+rVV10 on a finer k-mesh": 0.94}, "agreement": "The slab's 3 methods with dispersion agree on the sign, and span 0.14 eV, or 15% of r²SCAN+rVV10's value. RPBE, without dispersion, has the same sign as r²SCAN+rVV10.", "zero_point_term_to_add_eV": {"r²SCAN+rVV10": 0.05}}, {"quantity": "reverse barrier", "definition": "The energy of the saddle less that of the path's end.", "eV": {"r²SCAN+rVV10": 1.39, "CCSD(T) on a cluster": 1.73, "HSE06-D3(BJ)": 1.46, "rev-vdW-DF2": 1.43, "RPBE": 1.77, "ωB97M-V on a cluster": 1.61, "r²SCAN+rVV10 on a finer k-mesh": 1.39}, "agreement": "The slab's 3 methods with dispersion span 0.07 eV, or 5% of r²SCAN+rVV10's value.", "zero_point_term_to_add_eV": {"r²SCAN+rVV10": 0.13}}, {"quantity": "adsorption energy", "definition": "The energy of the path's start less that of the reactants apart. It's negative where the gas binds, before it reacts. Only places near the reacting sites were searched.", "eV": {"r²SCAN+rVV10": -0.73, "CCSD(T) on a cluster": -0.63, "HSE06-D3(BJ)": -0.71, "rev-vdW-DF2": -0.7, "RPBE": -0.35, "ωB97M-V on a cluster": -0.65, "r²SCAN+rVV10 on a finer k-mesh": -0.73}, "agreement": "The slab's 3 methods with dispersion agree on the sign, and span 0.03 eV, or 4% of r²SCAN+rVV10's value. RPBE, without dispersion, has the same sign as r²SCAN+rVV10.", "zero_point_term_to_add_eV": {"r²SCAN+rVV10": 0.08}}, {"quantity": "reaction energy", "definition": "The energy of the products apart less that of the reactants apart. It's negative where the step releases energy. The surface after was relaxed from this path's end, and may not be in its lowest form.", "eV": {"r²SCAN+rVV10": -0.39, "CCSD(T) on a cluster": -0.32, "HSE06-D3(BJ)": -0.31, "rev-vdW-DF2": -0.38, "RPBE": -0.09, "ωB97M-V on a cluster": -0.31, "r²SCAN+rVV10 on a finer k-mesh": -0.39}, "agreement": "The slab's 3 methods with dispersion agree on the sign, and span 0.08 eV, or 21% of r²SCAN+rVV10's value. RPBE, without dispersion, has the same sign as r²SCAN+rVV10.", "zero_point_term_to_add_eV": {"r²SCAN+rVV10": -0.12}}, {"quantity": "reaction energy before anything leaves", "definition": "The energy of the path's end less that of the reactants apart.", "eV": {"r²SCAN+rVV10": -0.45, "CCSD(T) on a cluster": -0.39, "HSE06-D3(BJ)": -0.39, "rev-vdW-DF2": -0.44, "RPBE": -0.09, "ωB97M-V on a cluster": -0.37, "r²SCAN+rVV10 on a finer k-mesh": -0.45}, "agreement": "The slab's 3 methods with dispersion agree on the sign, and span 0.06 eV, or 13% of r²SCAN+rVV10's value. RPBE, without dispersion, has the same sign as r²SCAN+rVV10.", "zero_point_term_to_add_eV": {"r²SCAN+rVV10": -0.08}}, {"quantity": "desorption energy of what leaves", "definition": "The energy of the products apart less that of the path's end. It includes the surface's relaxation afterwards, and no barrier to it was searched for.", "eV": {"r²SCAN+rVV10": 0.06, "CCSD(T) on a cluster": 0.07, "HSE06-D3(BJ)": 0.07, "rev-vdW-DF2": 0.06, "RPBE": 0.01, "ωB97M-V on a cluster": 0.06, "r²SCAN+rVV10 on a finer k-mesh": 0.06}, "agreement": "The slab's 3 methods with dispersion agree on the sign, and span 0.01 eV.", "zero_point_term_to_add_eV": {"r²SCAN+rVV10": -0.04}}], "rate_constants": {"about": "log₁₀ of rates in s⁻¹ over one saddle at one site, by harmonic transition-state theory. Each takes its method's energies, and r²SCAN+rVV10's quantum vibrations of the atoms that the zero-point terms cover, with those under 50 cm⁻¹ raised to that. The spread is that of the methods with dispersion. It isn't the whole error, since tunnelling, other paths, anharmonic motion and the other atoms' entropy are left out. None is given where a barrier is too low for the theory, or from a molecule that the method binds by under 3kT. They haven't been checked against measurements, and aren't rates of growth or etching.", "tables": [{"of": "From the gas over the saddle. It's for a free site and an ideal gas at 1 Torr, and holds while adsorbed molecules mostly desorb again. None is given where they would mostly fill the site.", "rates": [{"celsius": 100, "log10_per_second": {"r²SCAN+rVV10": -12.1, "CCSD(T) on a cluster": -17.6, "HSE06-D3(BJ)": -13.9, "rev-vdW-DF2": -12.9, "RPBE": -22.0, "ωB97M-V on a cluster": -16.1}, "spread_in_decades": 5.5}, {"celsius": 200, "log10_per_second": {"r²SCAN+rVV10": -9.5, "CCSD(T) on a cluster": -13.8, "HSE06-D3(BJ)": -10.9, "rev-vdW-DF2": -10.1, "RPBE": -17.3, "ωB97M-V on a cluster": -12.6}, "spread_in_decades": 4.3}, {"celsius": 300, "log10_per_second": {"r²SCAN+rVV10": -7.7, "CCSD(T) on a cluster": -11.3, "HSE06-D3(BJ)": -8.9, "rev-vdW-DF2": -8.2, "RPBE": -14.2, "ωB97M-V on a cluster": -10.3}, "spread_in_decades": 3.6}, {"celsius": 400, "log10_per_second": {"r²SCAN+rVV10": -6.5, "CCSD(T) on a cluster": -9.6, "HSE06-D3(BJ)": -7.5, "rev-vdW-DF2": -6.9, "RPBE": -12.0, "ωB97M-V on a cluster": -8.7}, "spread_in_decades": 3.1}]}, {"of": "From the path's start over the saddle. The molecule can desorb instead, so this doesn't rank gases by how readily they react.", "rates": [{"celsius": 100, "log10_per_second": {"r²SCAN+rVV10": -11.2, "CCSD(T) on a cluster": -15.4, "HSE06-D3(BJ)": -12.8, "rev-vdW-DF2": -11.6, "RPBE": -16.0, "ωB97M-V on a cluster": -14.1}, "spread_in_decades": 4.2}, {"celsius": 200, "log10_per_second": {"r²SCAN+rVV10": -6.7, "CCSD(T) on a cluster": -10.0, "HSE06-D3(BJ)": -7.9, "rev-vdW-DF2": -7.0, "RPBE": -10.5, "ωB97M-V on a cluster": -8.9}, "spread_in_decades": 3.3}, {"celsius": 300, "log10_per_second": {"r²SCAN+rVV10": -3.7, "CCSD(T) on a cluster": -6.5, "HSE06-D3(BJ)": -4.8, "rev-vdW-DF2": -4.0, "RPBE": -6.9, "ωB97M-V on a cluster": -5.6}, "spread_in_decades": 2.8}, {"celsius": 400, "log10_per_second": {"r²SCAN+rVV10": -1.7, "CCSD(T) on a cluster": -4.0, "HSE06-D3(BJ)": -2.6, "rev-vdW-DF2": -1.9, "RPBE": -4.4, "ωB97M-V on a cluster": -3.3}, "spread_in_decades": 2.3}]}]}, "notes": ["A separate search over sites and conformers found no product of this equation alone that lies more than 0.05 eV below this path's.", "HSE06-D3(BJ)'s exact exchange is on VASP's coarser grid (PRECFOCK = Fast). "], "states": {"about": "All of these are r²SCAN+rVV10's, unless a key names another method. An atom's number is its place in the cell, and a bonded neighbour is any atom within about 1.3 times the sum of the covalent radii, which at a saddle can be a mere contact. Energies count from the surface before the step, with any arriving gas far away. An imaginary wavenumber is from DFT's curvature along a direction that the optimiser's model gave, so its size is roughly a lower limit. Stiff vibrations are the harmonic ones above 1300 cm⁻¹, of the atoms around the reacting bonds alone. A slab's gap and edges are those of the whole thin slab at its k-points, surface states and underside included, so they aren't the material's own. Where a molecule has no bound empty level, its LUMO is a state of its box. The dipole is the whole cell's, and is positive where its positive end is on top. Bader's charges are from VASP's smooth valence density, in basins that critic2 found, and in tests lay up to 0.23 e from those of our DFT code (about 6% of Si's, and 10% of H's). ", "in_order": [{"state": "the surface before the step", "is": "a minimum", "lengths_Å": {"H109–H114": 2.92, "O106–H109": 0.96, "Ge112–H114": 1.52}, "stiff_vibrations_per_cm": [2152, 2172, 2184, 3775], "bonded_neighbours_Å": {"O106": "H109 0.96, Si82 1.63", "H109": "O106 0.96", "Ge112": "H114 1.52, H115 1.52, H113 1.53, O98 1.80", "H114": "Ge112 1.52"}, "bader_charges_e": {"O106": -1.46, "H109": 0.67, "Ge112": 1.58, "H114": -0.3}, "gap_eV": {"r²SCAN+rVV10": 6.47, "HSE06-D3(BJ)": 7.42}, "band_edges_from_the_vacuum_eV": {"r²SCAN+rVV10": {"highest_filled": -7.93, "lowest_empty": -1.46}, "HSE06-D3(BJ)": {"highest_filled": -8.71, "lowest_empty": -1.28}}, "dipole_e_Å": 0.1}, {"state": "the arriving gas", "is": "a molecule of NH₃", "lengths_Å": {"N116–H117": 1.01}, "stiff_vibrations_per_cm": [1663, 1665, 3449, 3570, 3574], "bonded_neighbours_Å": {"N116": "H118 1.01, H117 1.01, H119 1.01", "H117": "N116 1.01"}, "bader_charges_e": {"N116": -1.23, "H117": 0.41}, "homo_lumo_gap_eV": {"r²SCAN+rVV10": 6.21, "HSE06-D3(BJ)": 6.75}}, {"state": "the path's start", "is": "a minimum", "energy_eV": -0.73, "lengths_Å": {"Ge112–N116": 3.64, "H117–O106": 3.12, "H109–H114": 3.13, "N116–H117": 1.02, "O106–H109": 1.02, "Ge112–H114": 1.52}, "bonded_neighbours_Å": {"O106": "H109 1.02, Si82 1.61", "H109": "O106 1.02", "Ge112": "H114 1.52, H113 1.52, H115 1.52, O98 1.79", "H114": "Ge112 1.52", "N116": "H118 1.01, H117 1.02, H119 1.02", "H117": "N116 1.02"}, "bader_charges_e": {"O106": -1.51, "H109": 0.66, "Ge112": 1.58, "H114": -0.3, "N116": -1.28, "H117": 0.45, "sum over the atoms from the gas": 0.08}, "gap_eV": {"r²SCAN+rVV10": 6.2, "HSE06-D3(BJ)": 7.16}, "dipole_e_Å": 0.4}, {"state": "the saddle", "is": "a saddle", "energy_eV": 0.94, "lengths_Å": {"Ge112–N116": 1.98, "H117–O106": 1.79, "H109–H114": 0.97, "N116–H117": 1.04, "O106–H109": 1.26, "Ge112–H114": 1.96}, "angles_deg": {"H117–N116–Ge112": 103, "H114–Ge112–N116": 78, "N116–H117–O106": 138, "H109–O106–H117": 79, "O106–H109–H114": 168, "Ge112–H114–H109": 96}, "imaginary_wavenumber_per_cm": 834, "bonded_neighbours_Å": {"O106": "H109 1.26, Si82 1.58", "H109": "H114 0.97, O106 1.26", "Ge112": "H113 1.51, H115 1.52, H114 1.96, O98 1.83, N116 1.98", "H114": "H109 0.97, Ge112 1.96", "N116": "H118 1.02, H119 1.03, H117 1.04, Ge112 1.98", "H117": "N116 1.04"}, "bader_charges_e": {"O106": -1.5, "H109": 0.43, "Ge112": 1.78, "H114": -0.42, "N116": -1.39, "H117": 0.57}, "gap_eV": {"r²SCAN+rVV10": 5.57, "HSE06-D3(BJ)": 6.34}, "dipole_e_Å": 0.39}, {"state": "the path's end", "is": "a minimum", "energy_eV": -0.45, "lengths_Å": {"Ge112–N116": 1.85, "H117–O106": 1.0, "H109–H114": 0.75, "N116–H117": 1.76, "O106–H109": 2.66, "Ge112–H114": 5.71}, "stiff_vibrations_per_cm": [1564, 2153, 2175, 3021, 3462, 3554, 4340], "bonded_neighbours_Å": {"O106": "H117 1.00, Si82 1.61", "H109": "H114 0.75", "Ge112": "H113 1.52, H115 1.52, O98 1.76, N116 1.85", "H114": "H109 0.75", "N116": "H118 1.02, H119 1.02, Ge112 1.85", "H117": "O106 1.00"}, "bader_charges_e": {"O106": -1.52, "H109": 0.01, "Ge112": 1.82, "H114": 0.0, "N116": -1.39, "H117": 0.68}, "gap_eV": {"r²SCAN+rVV10": 6.26, "HSE06-D3(BJ)": 7.14}, "dipole_e_Å": 0.43}, {"state": "the surface after the step", "is": "a minimum", "lengths_Å": {"Ge112–N116": 1.85, "H117–O106": 1.0, "N116–H117": 1.77}, "stiff_vibrations_per_cm": [1565, 2154, 2175, 3036, 3463, 3554], "bonded_neighbours_Å": {"O106": "H117 1.00, Si82 1.61", "Ge112": "H113 1.52, H115 1.52, O98 1.77, N116 1.85", "N116": "H118 1.02, H119 1.02, Ge112 1.85", "H117": "O106 1.00"}, "bader_charges_e": {"O106": -1.51, "Ge112": 1.82, "N116": -1.39, "H117": 0.67}, "gap_eV": {"r²SCAN+rVV10": 6.24, "HSE06-D3(BJ)": 7.09}, "band_edges_from_the_vacuum_eV": {"r²SCAN+rVV10": {"highest_filled": -7.29, "lowest_empty": -1.05}, "HSE06-D3(BJ)": {"highest_filled": -8.02, "lowest_empty": -0.93}}, "dipole_e_Å": 0.42}, {"state": "the leaving gas", "is": "a molecule of H₂", "lengths_Å": {"H109–H114": 0.74}, "stiff_vibrations_per_cm": [4377], "bonded_neighbours_Å": {"H109": "H114 0.74", "H114": "H109 0.74"}, "bader_charges_e": {"H109": 0.03, "H114": -0.03}, "homo_lumo_gap_eV": {"r²SCAN+rVV10": 10.86, "HSE06-D3(BJ)": 11.46}}]}, "structures": {"about": "Positions in Å of the reacting groups and the atoms that hold them, with the vacuum along +z. The slab is periodic in its plane, so two bonded atoms may be printed a cell apart. The minima and saddles are r²SCAN+rVV10's.", "the path's start": "Si82 3.34 2.78 12.80; O98 3.31 -1.44 13.87; O106 2.96 2.13 14.22; H109 3.67 1.62 14.74; Ge112 2.24 -1.63 15.30; H113 1.45 -2.92 15.13; H114 1.35 -0.40 15.35; H115 3.19 -1.69 16.49; N116 4.88 0.86 15.54; H117 5.70 1.47 15.54; H118 4.70 0.64 16.52; H119 5.16 0.00 15.08", "the saddle": "Si82 3.38 2.86 12.87; O98 3.51 -1.79 14.01; O106 3.28 2.25 14.32; H109 2.69 1.72 15.30; Ge112 2.78 -0.56 15.14; H113 1.70 -0.07 14.21; H114 2.38 1.15 16.02; H115 2.47 -1.34 16.41; N116 4.59 0.20 15.39; H117 4.53 1.11 14.89; H118 4.78 0.39 16.37; H119 5.32 -0.41 14.99", "the path's end": "Si82 3.36 2.74 12.80; O98 3.18 -1.36 13.79; O106 3.01 2.10 14.24; H109 1.45 3.37 15.98; Ge112 3.74 -1.38 15.46; H113 2.50 -1.41 16.35; H114 0.85 3.44 16.41; H115 4.69 -2.56 15.63; N116 4.52 0.28 15.65; H117 3.62 1.44 14.69; H118 4.46 0.63 16.60; H119 5.50 0.23 15.39"}, "run_times": ["search for the lowest product with the learned potential PET-MAD and D3(BJ), 2 runs (119 to 120 atoms): 394 to 522 s each on 16 vCPUs (AMD EPYC, Intel Xeon).", "first guesses at the step's saddles with the learned potential PET-MAD and D3(BJ), 2 runs (119 to 120 atoms): 432 to 547 s each on 16 vCPUs (AMD EPYC).", "relaxations with a learned potential, and not DFT, 3 runs (115 to 119 atoms): 29 to 47 s each on one shared H100.", "checks of the proposed structures with the learned potential PET-MAD and D3(BJ), 3 runs (119 to 120 atoms): 44 to 236 s each on 8 vCPUs (AMD EPYC).", "search for the step's paths with the learned potential PET-MAD and D3(BJ) (119 atoms): 4,288 s on 16 vCPUs (AMD EPYC).", "searches for saddles and their ends with a learned potential, and not DFT, 3 runs (119 atoms): 54 to 153 s each on one shared H100.", "single points of a molecule or a capped cluster in HSE06-D3(BJ), ωB97M-V, r²SCAN+rVV10, in a triple-zeta basis, in PySCF, 7 runs (2 to 16 atoms): 4 to 83 s each on 8 vCPUs (AMD EPYC, Intel Xeon).", "CCSD(T) of a molecule or a capped cluster in a triple-zeta basis, with MP2 in a quadruple-zeta one, in PySCF, 7 runs (2 to 16 atoms): 4 to 263 s each on 8 vCPUs (AMD EPYC, Intel Xeon)."]}